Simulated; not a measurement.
{"formula": "HfP2O7", "space_group": "Pa-3", "property": "surface energy and band edges", "of": {"face": "(1 0 0)", "termination": "O, with P at 1.43 Å beneath it as cut"}, "method": {"name": "r²SCAN on a slab, with HSE06 for the band edges that are marked so", "program": "dft", "known_error": "In our tests on ten faces, ionisation energies were on average 0.4 eV off in HSE06 and 0.8 in r²SCAN, and up to 1.1 and 1.7 too low (MgO), and seven faces' affinities 0.3 and 0.4 eV off on average, and up to 0.9 and 1.2; the surface energy is untested."}, "notes": ["The band edges are the crystal's own, and leave out the face's states in the gap.", "The cut isn't flat, but goes round some atoms.", "The cut breaks 5.6 Hf–O (2.05 Å) bonds per nm², for the two new faces together.", "The slab is bare and stoichiometric. A learned potential (PET-OMat) chose its cut and starting positions, from which r²SCAN relaxed it, with its middle held. A reconstruction may have been missed.", "The values leave out spin–orbit coupling.", "The remaining notes are on the crystal's structure and ground state.", "The gap in r²SCAN is typically 20 to 30% too narrow, by our tests."], "caution": "Some of these results are doubtful; see the notes after them.", "values": {"surface_energy_J_per_m2": 0.9, "ionisation_energy_eV": 10.04, "electron_affinity_eV": 4.01, "ionisation_energy_hse06_eV": 10.92, "electron_affinity_hse06_eV": 3.67, "gap_at_face_eV": 4.53, "filled_surface_states_above_valence_top_eV": 1.5, "tensile_surface_stress_averaged_over_directions_N_per_m": 2.8, "outer_atoms_move_out_from_slab_middle_A": {"O": -0.24}}, "structure": {"cell": {"a": 8.427}, "sites": [["Hf", "4a", 0, 0, 0], ["P", "8c", 0.3922, 0.3922, 0.3922], ["O", "4b", 0.5, 0.5, 0.5], ["O", "24d", 0.0572, 0.7228, 0.4205]], "relaxed_in": "r²SCAN", "starting_structure": "a calculated one from the Materials Cloud three-dimensional crystals database, as copied in the data set Massive Atomic Diversity", "slab": {"atoms": 120, "thickness_A": 25.3, "surface_cell": {"a": 8.43, "b": 8.43, "gamma": 90.0}}}, "ground_state": {"method": "r²SCAN", "program": "dft", "energy_above_hull_meV_per_atom": 18, "magnetic_order": "none"}, "notes_on_the_results": {"notes": ["The gap is wider than any in our tests, so the band edges may be off by more than in those.", "The remaining notes are on the crystal's structure and ground state.", "The crystal lies 18 meV per atom above another structure of this formula, one from the Materials Project in space group P2_1/c."]}, "run_times": {"this_property": ["The learned potential PET-OMat, first guess at the structure, which DFT may not use (40 atoms): 11 s on 4 vCPUs (AMD EPYC).", "The learned potential PET-OMat, screening and relaxations of candidate slabs, 2 runs: 15 min (at most 200 atoms, 2 faces) and 20 min (at most 128 atoms, 6 faces) on 16 vCPUs (AMD EPYC).", "r²SCAN relaxation in a fixed cell (80 atoms, 4 k-points, cell with vacuum, 7 steps): 3.5 min on 4 vCPUs (Intel Xeon Platinum 8488C).", "r²SCAN relaxation in a fixed cell (120 atoms, 4 k-points, cell with vacuum, 8 steps): 77 s on 16 vCPUs (AMD EPYC).", "r²SCAN single point, 2 runs: 9 s (40 atoms, 3×3×3 k-mesh) and 2.1 min (80 atoms, 9 k-points, cell with vacuum) on 4 vCPUs.", "r²SCAN single point, 2 runs (cell with vacuum): 22 s (80 atoms, 4 k-points) and 54 s (120 atoms, 9 k-points) on 16 vCPUs (AMD EPYC).", "r²SCAN single point with band energies (120 atoms, 9 k-points, bands at 16 k-points, cell with vacuum): 2.4 min on 16 vCPUs (AMD EPYC).", "r²SCAN single point with band energies (40 atoms, 3×3×3 k-mesh, bands at 1 k-point): 18 s on 4 vCPUs (AMD EPYC).", "HSE06 single point with band energies (40 atoms, 3×3×3 k-mesh, bands at 2 k-points): 29 s on 32 vCPUs (AMD EPYC).", "HSE06 single point (80 atoms, 4 k-points, cell with vacuum): 2.5 min on 16 vCPUs (AMD EPYC).", "Together these used 12 vCPU-hours."]}}